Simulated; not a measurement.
{"film": "amorphous In–Zn oxide (In:Zn = 1:1)", "defect": "an oxygen vacancy", "method": "Plane-wave PAW DFT in VASP 6.6.1, with the potentials In_d, Ga_d_GW, Zn, O and H, at 450 eV, in a periodic amorphous cell of about 72 metal atoms, made self-consistent at the one k-point (¼, ¼, ¼). Each run begins with a rough one in PBEsol, which in a charged cell gives a BRMIX warning, as it starts from neutral atoms. Every run is a single point at a structure that r²SCAN relaxed in our DFT code, in a cell that a learned potential had quenched. A defect's structure is a minimum from a search about one site. It needn't be the lowest there, nor its charge the stable one. The cell has one defect for about 100 O, and a uniform background cancels any charge. Its O are matched to the perfect film's by the least movement, which also names any vacant site, and a distance from the defect is from the nearest of that site and its H. The O K edge is the absorption of X-rays by one O's 1s electron, in the dipole approximation, as the mean of three polarisations. The cell is made self-consistent, without spin, with a whole 1s electron or half of one taken from that O and from the cell, in the meta-GGA r²SCAN or LAK. With that density held, the empty levels are found at four special k-points. A line's energy is its level, plus the cost in total energy of the whole hole in the same functional, plus one constant for each method, which puts crystalline ZnO's highest peak at 537.6 eV, the median of seven published spectra, which span 1.1 eV. Lines are Gaussians, 1 eV wide at half height, and there are no vibrations or excitations of a second electron. Everything is for 528 to 548 eV. The edge is where the cross-section first reaches 0.25 Mb, the mean energy is weighted by it, and a peak is a maximum that stands out by 3% of the highest. An initial-state shift is the depth of r²SCAN's 1s level with no hole, less the mean in the perfect cell. For that, the levels of the half of the atoms that lie furthest from the defect are aligned with the perfect cell's. The O is the hydroxyl's, or at a vacancy the one within 4 Å whose level the vacancy changes most, up or down. It's compared with the O at the same site of the perfect film. A film's spectrum would be the mean over all its O. The initial-state shifts aren't corrected for the charged defect's periodic images or background. In, Ga and Zn count as bonded to O within 2.65, 2.35 and 2.5 Å, and to H within 2.45, 2.2 and 2.25, and H to O within 1.3.", "film's_making": "The film is modelled by 7 cubic, periodic and stoichiometric cells of 162 atoms, with no surface and no hydrogen of their own. A learned potential cooled each from a melt, at 10 K/ps from 1,900 to 700 K, at no pressure. 5 more of this film's cells were dropped for beginning to crystallise. r²SCAN relaxed the cells to zero pressure, though a cube keeps a shear stress of about 1 GPa, and aged them: it put a vacancy (neutral, and +2) or a proton at each O, or a hydride beside each metal atom, relaxed, undid that and relaxed again, and kept any form that was over 0.04 eV lower with no O–O or metal–metal bond. A wider search can still find lower ones. A sputtered or ALD film isn't made so, and its structure may differ.", "known_errors": "At three sites in r²SCAN with a whole hole, a 3×3×3 mesh in place of the four k-points changed the cross-section by 1% on average, and moved the edge and peaks by at most 0.1 eV, though a faint peak can come or go. No larger cell was tried, and no second code has repeated a spectrum.", "lab_check": "Six measured peaks of crystalline β-Ga₂O₃, In₂O₃ and Mg(OH)₂ were compared with our nearest ones. On the scale that we had fixed beforehand, from the highest peaks of ZnO and MgO, r²SCAN's with a whole hole were 1.0 eV off on average, or 30% of the peaks' spacing, which misses our bar of 15%. That matched different peaks of MgO, so after seeing the spectra we set the scale here on ZnO alone. On it the miss is 0.5 eV (15%) with a whole hole in either functional, which is no fresh test. Half a hole does as well on the oxides, but gives no separate first peak in the hydroxide. The heights weren't checked, and we found no measured spectrum of a film like these or of a defect.", "series": "O K edges: oxygen vacancies in amorphous In–Zn oxide (In:Zn = 1:1)", "cell": {"name": "cell 1, site 87", "atoms_with_no_defect": "In36 Zn36 O90", "side_Å": 12.82, "film's_density_g/cm³": 6.32}, "charge": "+2", "metals_about_the_vacant_site_in_the_perfect_film": "In2Zn", "atoms_within_4_Å_of_the_defect_or_described_below,_by_their_numbers_in_this_cell,_xyz_in_Å": "the vacant site: 0.00 0.00 0.00; In 8: -1.70 -0.59 -0.92; In 25: 1.14 -1.45 1.00; O 127: -0.85 -1.90 0.55; O 80: -0.33 -1.05 -2.43; Zn 69: -0.82 2.64 0.10; O 149: -1.80 1.69 -1.31; O 108: 1.17 2.70 0.01; O 93: -1.18 2.01 1.86; O 125: 2.79 -0.17 1.22; O 144: 0.71 -0.58 2.96; Zn 67: 2.78 1.63 0.45; O 102: 2.31 -2.38 -0.61; O 104: -3.41 0.15 0.24; Zn 63: 0.85 0.17 -3.35; O 84: 2.43 0.87 -2.50; Zn 46: -3.05 1.29 1.73; In 3: -0.71 0.88 3.70; O 141: -2.90 -2.20 -1.64", "O": "atom 104", "is": "the most changed O within 4 Å", "neighbours_(and_how_many_O_each_metal_has)": "Zn at 1.91 Å (4 O), Zn at 1.93 Å (3 O), In at 2.19 Å (5 O), In at 2.41 Å (6 O)", "from_the_defect_Å": 3.43, "in_the_perfect_film": "Zn at 1.92 Å (4 O), Zn at 2.09 Å (4 O), In at 2.25 Å (6 O), In at 2.36 Å (6 O)", "moved_from_there_Å": 0.1, "initial-state_shift_in_r²SCAN_eV": 0.51, "of_which_the_change_from_the_perfect_film_eV": 0.45, "absorption_in_the_perfect_film": {"cross-section_in_Mb_at_every_0.5_eV_from_528_eV": {"r²SCAN, whole hole": "0.00 0.00 0.00 0.00 0.01 0.04 0.12 0.28 0.54 0.85 1.05 1.03 0.92 0.81 0.72 0.74 0.71 0.65 0.64 0.65 0.67 0.63 0.58 0.56 0.49 0.39 0.32 0.32 0.34 0.37 0.40 0.38 0.36 0.37 0.34 0.30 0.29 0.32 0.36 0.38 0.40", "r²SCAN, half a hole": "0.00 0.00 0.00 0.01 0.04 0.10 0.20 0.35 0.56 0.81 1.01 1.09 1.04 0.91 0.85 0.85 0.85 0.87 0.86 0.86 0.81 0.79 0.82 0.74 0.58 0.46 0.42 0.42 0.43 0.45 0.44 0.41 0.42 0.43 0.38 0.34 0.35 0.38 0.41 0.43 0.42", "LAK, whole hole": "0.00 0.00 0.00 0.00 0.02 0.05 0.14 0.32 0.59 0.88 1.03 0.98 0.88 0.77 0.69 0.72 0.68 0.63 0.61 0.62 0.64 0.60 0.56 0.54 0.46 0.38 0.32 0.31 0.34 0.36 0.38 0.37 0.35 0.35 0.34 0.30 0.29 0.32 0.36 0.38 0.39"}, "peaks_in_eV_(and_Mb)": {"r²SCAN, whole hole": "533.2 (1.07), 537.9 (0.67), 543.1 (0.40)", "r²SCAN, half a hole": "533.6 (1.10), 538.9 (0.82), 542.6 (0.45)", "LAK, whole hole": "533.1 (1.04), 535.5 (0.72), 543.1 (0.38)"}, "edge_eV": {"r²SCAN, whole hole": 531.42, "r²SCAN, half a hole": 531.18, "LAK, whole hole": 531.34}, "mean_energy_eV": {"r²SCAN, whole hole": 538.07, "r²SCAN, half a hole": 538.15, "LAK, whole hole": 538.04}}, "absorption_with_the_defect": {"cross-section_in_Mb_at_every_0.5_eV_from_528_eV": {"r²SCAN, whole hole": "0.00 0.00 0.00 0.00 0.00 0.02 0.07 0.19 0.42 0.69 0.91 1.11 1.13 0.96 0.76 0.60 0.57 0.59 0.61 0.60 0.59 0.61 0.62 0.62 0.58 0.51 0.43 0.38 0.40 0.40 0.36 0.36 0.39 0.36 0.31 0.32 0.35 0.36 0.38 0.40 0.39", "r²SCAN, half a hole": "0.00 0.00 0.00 0.00 0.02 0.07 0.16 0.29 0.45 0.61 0.85 1.11 1.19 1.09 0.93 0.76 0.70 0.74 0.77 0.74 0.74 0.73 0.78 0.81 0.75 0.60 0.50 0.51 0.51 0.44 0.43 0.45 0.43 0.37 0.35 0.38 0.40 0.42 0.43 0.43 0.45", "LAK, whole hole": "0.00 0.00 0.00 0.00 0.01 0.03 0.08 0.23 0.48 0.72 0.93 1.12 1.07 0.90 0.69 0.55 0.55 0.56 0.59 0.57 0.57 0.60 0.60 0.60 0.55 0.48 0.40 0.37 0.40 0.39 0.35 0.35 0.37 0.35 0.31 0.32 0.35 0.36 0.38 0.39 0.39"}, "peaks_in_eV_(and_Mb)": {"r²SCAN, whole hole": "533.8 (1.15), 539.3 (0.62), 544.0 (0.39)", "r²SCAN, half a hole": "533.9 (1.20), 536.9 (0.77), 539.4 (0.81)", "LAK, whole hole": "533.6 (1.13), 539.2 (0.60), 542.2 (0.40), 544.0 (0.38)"}, "edge_eV": {"r²SCAN, whole hole": 531.65, "r²SCAN, half a hole": 531.36, "LAK, whole hole": 531.55}, "mean_energy_eV": {"r²SCAN, whole hole": 538.35, "r²SCAN, half a hole": 538.41, "LAK, whole hole": 538.3}}, "change_from_the_perfect_film_eV": {"edge": {"r²SCAN, whole hole": 0.23, "r²SCAN, half a hole": 0.18, "LAK, whole hole": 0.21}, "mean energy": {"r²SCAN, whole hole": 0.27, "r²SCAN, half a hole": 0.26, "LAK, whole hole": 0.26}}, "run_times": ["r²SCAN ground state, with core levels and field gradients, in VASP, 2 runs (161 to 162 atoms): 546 to 633 s each on 16 vCPUs (Intel Xeon).", "r²SCAN single point with a core hole, and its absorption at that density, in VASP, 2 runs (161 to 162 atoms): 1,789 to 1,964 s each on 16 vCPUs (AMD EPYC).", "r²SCAN single point with half a core hole, and its absorption at that density, in VASP, 2 runs (161 to 162 atoms): 1,354 to 1,465 s each on 16 vCPUs (AMD EPYC).", "LAK single point with a core hole, and its absorption at that density, in VASP, 2 runs (161 to 162 atoms): 1,773 to 2,229 s each on 16 vCPUs (AMD EPYC, Intel Xeon).", "LAK ground state, with core levels and field gradients, in VASP, 2 runs (161 to 162 atoms): 831 to 934 s each on 16 vCPUs (AMD EPYC)."]}